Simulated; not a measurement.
{"formula": "Pb2SnAs2S6", "space_group": "P-3", "property": "Bader charges", "method": {"name": "r²SCAN+rVV10, with Bader's analysis of the density", "program": "our DFT code", "known_error": "In our tests on over 100 crystals, our DFT code's and VASP's mean charges of an element differed by 0.01 e in the median, and by about 0.3 e at most, in perchlorates, where our DFT code's match a calculation with all the electrons."}, "notes": ["A Bader charge is not an oxidation state: in a salt it's usually smaller, and in an alloy it also counts how the atoms share the space.", "Our own script averages the atoms' charges, and gives any maximum of the density on a bond between two like atoms of a non-metal or metalloid to those atoms.", "The values leave out spin–orbit coupling.", "The remaining notes are on the crystal's structure and ground state.", "Without spin–orbit coupling, the gap in r²SCAN+rVV10 of a compound of Pb, Bi or Po can be far wider than the real one, as it is in PbTe and Bi₂Te₃.", "With spin–orbit coupling a gap in r²SCAN+rVV10 is usually too narrow, so it needn't be nearer the real one than the gap without."], "structure": {"cell": {"a": 6.931, "c": 6.757}, "sites": [["Pb", "2d", "1/3", "2/3", 0.3862], ["Sn", "1a", 0, 0, 0], ["As", "2d", "1/3", "2/3", 0.8959], ["S", "6g", 0.0957, 0.3548, 0.729]], "relaxed_in": "r²SCAN+rVV10", "starting_structure": "a calculated one from the Alexandria database"}, "values": {"mean_charges_e": {"Pb": 1.11, "Sn": 1.13, "As": 0.78, "S": -0.82}, "mean_basin_volumes_Å3": {"Pb": 24.7, "Sn": 22.3, "As": 20.4, "S": 28.1}}, "ground_state": {"method": "r²SCAN+rVV10", "program": "our DFT code", "energy_above_hull_meV_per_atom": 78, "magnetic_order": "none"}, "run_times": {"this_property": ["Our DFT code, r²SCAN+rVV10 single point with Bader charges (11 atoms, 150 k-points): 32 s on 4 vCPUs (Intel Xeon)."]}}